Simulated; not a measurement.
{"formula": "BiInSe3", "space_group": "R3m", "property": "point defect", "of": {"defect": "F on Se's site", "site": ["Se", "3a", 0, 0, 0.8232]}, "method": {"name": "r²SCAN+rVV10 supercell at one k-point, searched from several starting structures in PBEsol, corrected for its size, and set against HSE06's band edges", "program": "VASP 6.6.1, with our DFT code for the band edges and the permittivity, and pydefect 0.10.1 for the correction", "known_error": "Twenty donors' levels were 0.15 eV from measured ones on average, but the seven deeper than 0.1 eV were 0.4 off and the worst 1.4; formation energies were 0.5 eV off for Schottky and Frenkel pairs, nearly all in halides, and a like calculation of neutral oxygen vacancies was 0.8 eV off."}, "notes": ["Only the nearest neighbours are listed, so longer bonds may be left out.", "The remaining notes are on the crystal's structure and ground state.", "The ground state's two gaps alone don't show whether spin–orbit coupling has inverted the bands.", "Without spin–orbit coupling, the gap in r²SCAN+rVV10 of a compound of Pb, Bi or Po can be far wider than the real one, as it is in PbTe and Bi₂Te₃.", "With spin–orbit coupling a gap in r²SCAN+rVV10 is usually too narrow, unless the bands are inverted, so it needn't be nearer the real one than the gap without."], "caution": "Some of these results are doubtful; see the notes after them.", "values": {"host_band_gap_eV": 1.22, "stable_charges": [1, 0], "transition_levels": [{"charges": "+1/0", "above_valence_band_eV": 1.22, "below_conduction_band_eV": 0.0, "kind": "shallow donor"}], "formation_energy_with_fermi_level_at_valence_band_top_eV": {"+1": -0.1, "0": 1.12, "-1": 2.44}, "formation_energy_with_fermi_level_in_mid_gap_eV": 0.51, "growth_for_these_energies": {"favours_the_defect": "most", "chemical_potentials_from_elements_at_0_K_eV": {"F": -3.52, "Se": -0.62}, "in_equilibrium_with": ["solid Bi₂Se₃ from the Materials Project", "solid InF₃ from the Materials Project", "solid BiIn₂Se₄ (structure by analogy)"]}}, "structure": {"cell": {"a": 4.046, "c": 28.743}, "sites": [["Bi", "3a", 0, 0, 0], ["In", "3a", 0, 0, 0.2021], ["Se", "3a", 0, 0, 0.3886], ["Se", "3a", 0, 0, 0.5968], ["Se", "3a", 0, 0, 0.8232]], "relaxed_in": "r²SCAN+rVV10", "starting_structure": "a calculated one from the Materials Project"}, "ground_state": {"method": "r²SCAN+rVV10", "program": "our DFT code", "energy_above_hull_meV_per_atom": 4, "magnetic_order": "none"}, "notes_on_the_results": {"notes": ["Charges from +1 to −1 were calculated, in a supercell of 50 atoms whose images lie 10.7 Å apart. There, at one mean-value k-point, away from Γ, VASP relaxed eleven defect structures with PBEsol, and then, with r²SCAN+rVV10, the best at each charge that the defect held. A relaxation stops, often at its first step in the second functional, once it is predicted to gain under 4 meV more in the first or 8 meV in the second, and that gain is counted. One that runs out of steps may have up to 50 meV left. The size correction (after Kumagai and Oba) uses a static permittivity of 13 to 53 by axis. Of three sites it is on the one that is lowest at a charge of +1, by 0.16 and 0.26 eV in PBEsol. Its other charges were started only there, and on another site its levels may differ.", "Aligned by the mean electrostatic potential, HSE06's valence-band top lies 0.16 eV below r²SCAN+rVV10's, and its conduction-band bottom 0.03 eV above r²SCAN+rVV10's, whose gap is 1.03 eV with the supercell's settings. These values leave out spin–orbit coupling, which narrows the ground state's gap by 0.51 eV. Unless it is said below, a deep level stays put while those edges move, so its depth changes by that edge's shift.", "The level (+1/0) is shallow: no deeper state of its electron was found by a search that began in PBEsol, and a hydrogen-like model with a calculated band mass of 0.2 free-electron masses binds it by under 0.01 eV. No negative state was found to be stable in the gap (though the crossing (+1/−1) lies only 0.05 eV inside the conduction band).", "At a charge of +1, it has 3 In at 2.38 to 2.42 Å, where Se had 3 In at 2.68 Å, and lies 0.8 Å off the site.", "At a charge of −1 it or the atoms near it can rearrange, but the best such structure that was found misses being stable by 0.10 eV where it comes nearest: it has 3 In at 2.22 to 2.85 Å, where Se had 3 In at 2.68 Å, and lies 0.9 Å off the site.", "These energies put the crystal 4 meV per atom above its competing phases of other formulas, which is within the functional's error, so it is taken as level with them, which narrows the chemical potentials' range or fixes them.", "F₂ is taken as no richer than at 1000 K and 1 bar, and all else is at 0 K. With the Fermi level less than 0.10 eV above the valence-band top its energy is below zero, so it would form until it had pushed the Fermi level back."]}, "run_times": {"this_property": ["Our DFT code, r²SCAN single point, 2 runs (5 atoms): 8 s (100 k-points) and 16 s (392 k-points) on 4 vCPUs (AMD EPYC).", "Our DFT code, r²SCAN single point with band energies, 3 runs (5 atoms): from 7 s (144 k-points, bands at 4 k-points) to 13 s (100 k-points, bands at 33 k-points) on 4 vCPUs (AMD EPYC), summing to 32 s.", "Our DFT code, HSE06 single point with band energies (5 atoms, 121 k-points, bands at 7 k-points): 2.3 min on 16 vCPUs (AMD EPYC).", "Our DFT code, r²SCAN DFPT Γ-point phonons, permittivity and Born charges with their ground state (5 atoms, 200 k-points, further k-points of its own for the field's response): 36 s on 16 vCPUs (AMD EPYC).", "pydefect, finite-size charge corrections, 10 runs: 2 s each on 4 vCPUs (AMD EPYC), summing to 20 s.", "Its runs, timed or not, include those on the perfect crystal, and any on an element, but not those behind its hull of competing phases."]}}